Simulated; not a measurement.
{"fragment": "NBN", "formula": "BN2", "face": "Ir(111)", "about": "Part of a survey of atoms and small clusters of C, B, Si and P, some with N or O, which a precursor or co-reactant might leave in the thermal atomic layer deposition of Ir on itself. The slab was cut from the crystal at rev-vdW-DF2's lattice (a = 3.859 Å), and is 11.1 Å thick, with its lowest 67% of atoms held. In rev-vdW-DF2's tests of this slab with Cl, CO and an adatom, a finer k-mesh than the energies' moved an energy of adsorption by up to 0.02 eV (1.0%), a wider cell (where the site was the same) by 0.05 eV (2.3%), and more held layers by 0.06 eV (2.9%), where the percentages are of those energies' mean size.", "method": "Plane-wave PAW DFT. rev-vdW-DF2 made the structures and vibrations, from starts that learned potentials proposed, and r²SCAN+rVV10, optB88-vdW and RPBE are single points on those structures. optB88-vdW is close kin to rev-vdW-DF2, so their agreement shows little, and RPBE has no dispersion, so it binds large fragments too weakly. A star marks what is adsorbed. Each fragment is alone in its cell on a clean face, where a film that grows is crowded and rough. Energies are electronic, with no zero-point energy unless they say so. The slab is Ir96, with its lowest 64 atoms held, in a cell of 1.03 nm² by 27.5 Å, with a dipole correction. Its k-mesh is 2×2 shifted for structures and 3×3 shifted for energies, which are extrapolated from a Gaussian smearing of 0.2 eV. Each energy had a search for lower electronic states. rev-vdW-DF2's also tested for a magnet, and the other methods have spin only where it found one. Free molecules and solids were relaxed in rev-vdW-DF2 too, in cells and meshes of their own, and each method has one cutoff for them and the slab. Atoms count as bonded within 1.22 times the sum of their covalent radii plus 0.1 Å, and hollows of different stacking aren't told apart. Wavenumbers are with the slab held still, so by the reduced mass the stretch of a bond to one of its atoms is too low, by up to about half where that atom is much the lighter.", "search": "The learned potential PET-MAD relaxed 112 starts, which were made by docking it at random sites. It then tried 64 changes to the lowest. Another learned potential relaxed 144 more starts. DFT relaxed 5 of the proposed structures.", "known_errors": ["Against 9 binding energies of H, O and small molecules on Ru, Rh and Ir, derived from measurements, the mean absolute error was 0.33 eV (29% of the mean size) in rev-vdW-DF2, 0.49 (43%) in r²SCAN+rVV10, 0.33 (29%) in optB88-vdW and 0.29 (25%) in RPBE. In rev-vdW-DF2, all of them were too strong. RPBE's error is mostly that of NH₃ and two alkanes, which it binds too weakly or not at all. In rev-vdW-DF2, 7 differences between them of over 0.2 eV (0.61 on average) were 25% off, and 100% had the right sign. So rev-vdW-DF2 missed our pass mark (0.2 eV and 25%, with differences under 50% off and 85% right in sign). Trends between faces are barely tested. No measured case had a halogen, a precursor or a large ligand, or was on Mo or a compound.", "No measured case had B, Si, P, a bare cluster or a C–C scission, and the error in an energy of formation grows with each atom.", "A random 75 early fragments were searched again, about three times as hard and from another seed. In rev-vdW-DF2 that found a state over 0.1 eV lower (3% of a mean formation energy) in 6 of them, by at most 0.8 eV. The larger ones among them had had about 50 to 65 starts on PET-MAD, where later ones have 112."], "first_starts_that_became_something_else_on_PET-MAD": {"BNN*": 1}, "formation_energy_eV": {"reaction": "2 NH3(g) + BH3(g) → NBN* + 4.5 H2(g)", "rev-vdW-DF2": 0.41, "r²SCAN+rVV10": 0.52, "optB88-vdW": 0.46, "RPBE": 1.4, "range": "0.99 eV, 142% of their mean size (0.11 eV without RPBE)", "signs": "agree"}, "in_rev-vdW-DF2": {"bonded": "N to 2 Ir (×2); B to 2 Ir", "bonds_to_the_slab_Å": {"N1–Ir(s)": [2.04, 2.16], "B2–Ir(s)": [2.19, 2.22], "N3–Ir(s)": [2.03, 2.13]}, "own_bonds_Å": {"N1–B2": 1.4, "B2–N3": 1.41}, "bader_charge_e": -0.82, "bader_charges_e": {"N1": -1.34, "B2": 1.86, "N3": -1.34}, "work_function_eV": {"clean": 5.75, "with_it": 5.8}, "d_band_centre_of_the_bonded_atoms_when_clean_eV": -2.13, "largest_move_of_a_slab_atom_Å": 0.15, "wavenumbers_cm-1": "162 271 287 328 413 420 518 823 1421", "poses_and_their_eV_above_it_on_the_structures_mesh": [["N to 2 Ir (×2); B to 2 Ir", 0.0], ["N to 3 Ir (×2); B to 3 Ir", 0.05], ["N to 1 Ir; B to 3 Ir; N to 3 Ir", 0.07], ["N to 3 Ir; B to 3 Ir; N to 1 Ir", 0.25]], "structure_Å": "N1 0.00 0.00 1.69; B2 -1.40 -0.04 1.67; N3 -2.80 0.00 1.65; Ir(s) -0.60 -1.27 0.05; Ir(s) 0.64 1.17 0.14; Ir(s) -2.18 1.26 0.04; Ir(s) -3.46 -1.19 0.14"}, "run_times": ["a search for a fragment's poses with the learned potential PET-MAD (99 atoms): 597 s on 16 vCPUs (Intel Xeon).", "relaxations with a learned potential, and not DFT (99 atoms): 17 s on one shared H100.", "rev-vdW-DF2 relaxation of a slab, 6 runs (96 to 99 atoms): 58 to 206 s each on 16 vCPUs (AMD EPYC, Intel Xeon).", "rev-vdW-DF2 single point on a slab, with a search for lower electronic states, 4 runs (96 to 99 atoms): 30 to 848 s each on 16 vCPUs (AMD EPYC, Intel Xeon).", "r²SCAN+rVV10 single point on a slab, with a search for lower electronic states, 2 runs (96 to 99 atoms): 206 to 345 s each on 16 vCPUs (AMD EPYC, Intel Xeon).", "optB88-vdW single point on a slab, with a search for lower electronic states, 2 runs (96 to 99 atoms): 52 to 68 s each on 16 vCPUs (AMD EPYC).", "RPBE single point on a slab, with a search for lower electronic states, 2 runs (96 to 99 atoms): 39 to 82 s each on 16 vCPUs (AMD EPYC, Intel Xeon).", "rev-vdW-DF2 force constants of an adsorbate by finite differences in the DFT code (99 atoms): 645 s on 16 vCPUs (Intel Xeon)."]}